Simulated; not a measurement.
{"formula": "C18H13BrN2O2", "space_group": "Pc", "property": "orbital make-up of the electronic states", "method": {"name": "r²SCAN+rVV10, with Löwdin's projections of the states", "program": "our DFT code", "known_error": "In our tests on 61 crystals, our DFT code and VASP agreed within 0.05 eV on a centre and 1 point on a share nine times in ten, but another choice of orbitals often changes a share by 10 to 60% of itself, and typically moves a centre by 0.1 eV, or by 0.3 for an early metal's d and 0.7 for a metal's p."}, "notes": ["Our DFT code projects the states on free atoms' orbitals, made orthogonal by Löwdin's method, and our own script averages over energy, so counts and shares are approximate.", "A shell's centre is the mean energy of the middle 80% of its filled states, over all its element's atoms, and its marks are the means around their 10% and 90% points. Its count includes its share of the bonds, so a formally empty shell has one too.", "Energies are from the valence-band top, and states are counted down to −12 eV. A shell may have gaps between its marks, so its centre is a mean and needn't be a level. Weight in a distant band can pull a mark far out, and the centre too.", "The shares of the highest filled and the lowest empty state are means over any states that are degenerate with them. Those within 0.3 eV can differ, since a flatter band nearby can outweigh that state.", "The rest of the states lies in shells that aren't named, such as most elements' outer s, or in no orbital, as between the atoms.", "These states are calculated without spin–orbit coupling, which would split Br 4p.", "The remaining notes are on the crystal's structure and ground state.", "In a crystal of molecules, the gap in r²SCAN+rVV10 was typically 35 to 45% narrower than by G₀W₀ in our tests."], "caution": "Some of these results are doubtful; see the notes after them.", "structure": {"cell": {"a": 6.189, "b": 4.734, "c": 24.475, "beta": 93.89}, "sites": [["C", "2a", 0, 0.0013, 0], ["C", "2a", 0.0538, 0.1489, 0.8066], ["C", "2a", 0.4001, 0.1516, 0.4095], ["C", "2a", 0.487, 0.1013, 0.2122], ["C", "2a", 0.5184, 0.4616, 0.5118], ["C", "2a", 0.5406, 0.2446, 0.2607], ["C", "2a", 0.5799, 0.3904, 0.0586], ["C", "2a", 0.5965, 0.0945, 0.4423], ["C", "2a", 0.6137, 0.1156, 0.6935], ["C", "2a", 0.6558, 0.2566, 0.4905], ["C", "2a", 0.7283, 0.1674, 0.2913], ["C", "2a", 0.7357, 0.1213, 0.9269], ["C", "2a", 0.7803, 0.442, 0.0873], ["C", "2a", 0.7992, 0.1927, 0.7249], ["C", "2a", 0.8598, 0.2061, 0.5197], ["C", "2a", 0.8582, 0.0515, 0.7737], ["C", "2a", 0.9177, 0.3589, 0.5681], ["C", "2a", 0.9396, 0.1609, 0.9551], ["H", "2a", 0.0433, 0.324, 0.9401], ["H", "2a", 0.0729, 0.3147, 0.5897], ["H", "2a", 0.1147, 0.2584, 0.335], ["H", "2a", 0.1559, 0.0354, 0.0221], ["H", "2a", 0.3137, 0.3493, 0.4151], ["H", "2a", 0.3605, 0.5035, 0.4915], ["H", "2a", 0.437, 0.4111, 0.2744], ["H", "2a", 0.4721, 0.2331, 0.074], ["H", "2a", 0.5362, 0.2403, 0.8694], ["H", "2a", 0.5678, 0.2239, 0.6555], ["H", "2a", 0.7686, 0.2768, 0.3295], ["H", "2a", 0.8231, 0.3239, 0.1244], ["H", "2a", 0.9007, 0.3633, 0.712], ["O", "2a", 0.1239, 0.3923, 0.8041], ["O", "2a", 0.6849, 0.2948, 0.8849], ["N", "2a", 0.1501, 0.0481, 0.3405], ["N", "2a", 0.3291, 0.0263, 0.8724], ["Br", "2a", 0.2297, 0.204, 0.1702]], "relaxed_in": "r²SCAN+rVV10", "starting_structure": "a measured one from the Crystallography Open Database"}, "values": {"filled_shells": {"C 2p": {"electrons_per_atom": 2.7, "centre_eV": -5.4, "lower_mark_eV": -10.0, "upper_mark_eV": -1.6}, "H 1s": {"electrons_per_atom": 0.7, "centre_eV": -6.69, "lower_mark_eV": -10.7, "upper_mark_eV": -3.6}, "O 2p": {"electrons_per_atom": 4.6, "centre_eV": -4.55, "lower_mark_eV": -8.8, "upper_mark_eV": -1.5}, "N 2p": {"electrons_per_atom": 3.3, "centre_eV": -5.82, "lower_mark_eV": -10.7, "upper_mark_eV": -1.3}, "Br 4p": {"electrons_per_atom": 5.0, "centre_eV": -3.07, "lower_mark_eV": -6.2, "upper_mark_eV": -1.5}}, "shares_within_0.3_eV_of_the_valence_band_top_percent": {"C 2p": 69, "N 2p": 18, "O 2p": 11, "Br 4p": 1, "the rest": 1}, "shares_within_0.3_eV_of_the_conduction_band_bottom_percent": {"C 2p": 74, "N 2p": 13, "O 2p": 8, "Br 4p": 1, "H 1s": 1, "the rest": 4}, "shares_of_the_highest_filled_state_percent": {"C 2p": 68, "N 2p": 19, "O 2p": 10, "Br 4p": 1, "the rest": 1}, "shares_of_the_lowest_empty_state_percent": {"C 2p": 74, "N 2p": 13, "O 2p": 8, "Br 4p": 1, "the rest": 4}}, "ground_state": {"method": "r²SCAN+rVV10", "program": "our DFT code", "energy_above_hull_meV_per_atom": 258, "magnetic_order": "none"}, "notes_on_the_results": {"notes": ["What a shell has below the lowest energy that is counted, as in the 2s bands of N, O and F, is left out, so its count can be short. That limit may run through a band here, so the marks and centres of H 1s and N 2p may depend on it.", "The remaining notes are on the crystal's structure and ground state.", "Its volume ends 5% smaller than in the measured structure from which it began. The calculation leaves out thermal and zero-point expansion."]}, "run_times": {"this_property": ["Our DFT code, r²SCAN+rVV10 single point with density of states (72 atoms, 72 k-points, 324-point k-mesh for the density of states): 7.2 min on 16 vCPUs (Intel Xeon)."]}}